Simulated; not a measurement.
{"formula": "FrCoCl3", "space_group": "P6_3/mmc", "property": "effective masses", "method": {"name": "r²SCAN+U+rVV10 without spin–orbit coupling or phonons, as the bare bands' conductivity masses, averaged over each edge's carriers at 300 K", "program": "The DFT code and BoltzTraP2 26.3.1"}, "notes": ["A carrier's mass is the harmonic mean over directions.", "The distance to the next band is the least at one k-point, among the states within 0.1 eV of the edge.", "The moments are held in their order, which a real crystal may have lost at 300 K. Another order, even of nearly the same energy, can halve or double a heavy mass.", "Values are capped at 50 mₑ. A heavier mass is only rough, and the interpolation's noise can make it far too light.", "These masses can depend strongly on the U, and with the same U two codes differed by a quarter in one of our tests. Real carriers in such a crystal may hop as small polarons, which are left out.", "Coordinates of k are in the reciprocal axes of the conventional cell.", "The remaining notes are on the crystal's structure and ground state.", "Nearly all the compounds of Fr from which the hull is built are copies of like elements' compounds, so a missing competing phase is likelier than usual.", "In our tests on five chlorides and bromides, the gap in r²SCAN with a U was up to 1.5 eV too narrow.", "r²SCAN+U+rVV10 can choose the wrong magnetic order, or give one to a crystal that really has none."], "caution": "Some of these results are doubtful; see the notes after them.", "structure": {"cell": {"a": 7.268, "c": 5.97}, "sites": [["Fr", "2c", "1/3", "2/3", 0.25], ["Co", "2a", 0, 0, 0], ["Cl", "6h", 0.8448, 0.6896, 0.25]], "relaxed_in": "r²SCAN+U+rVV10 (U = 2.3 eV on Co)", "starting_structure": "a guess, made by putting other elements into another crystal's structure, with its cell estimated from like compounds, by learned potentials and a fit to DFT's volumes"}, "values": {"electron_mass_mₑ": 34, "electron_masses_by_direction_mₑ": {"in the ab plane": 24, "along c": "over 50"}, "electron_density_of_states_mass_mₑ": 16, "effective_density_of_conduction_states_at_300_K_per_cm3": 1.6e+21, "conduction_bottom_at": "A", "distance_to_the_next_conduction_band_of_its_spin_eV": 0.71, "hole_mass_mₑ": 3.3, "hole_masses_by_direction_mₑ": {"in the ab plane": 3.9, "along c": 2.5}, "hole_density_of_states_mass_mₑ": 6.3, "effective_density_of_valence_states_at_300_K_per_cm3": 3.9e+20, "valence_top_at": "M", "distance_to_the_next_valence_band_of_its_spin_eV": 0.0}, "ground_state": {"method": "r²SCAN+U+rVV10", "program": "dft", "energy_above_hull_meV_per_atom": 0, "magnetic_order": "antiferromagnetic"}, "notes_on_the_results": {"notes": ["Electrons, whose edge lies at A: 23.8 mₑ in the ab plane and 200 along c, with a harmonic mean of 33.8. Their density-of-states mass, with all bands and valleys, is 16.1 mₑ. At the edge's own wavevector, the next band of its spin lies 0.93 eV higher. Among the states within 0.1 eV of the edge, that vertical distance falls to about 0.71 eV.", "HSE06 puts the valence top near k = (0.33, 0, 0), so the holes' masses may differ from these."], "on_the_method": {"known_error": "We have no test on magnets or on bands as narrow as its electrons' and holes', whose masses depend strongly on the functional and the U, and whose real carriers often hop as small polarons."}}, "run_times": {"this_property": ["r²SCAN+U+rVV10 single point with band energies, 5 runs (10 atoms, 175 k-points, spin-polarised): from 26 s (bands at 24 k-points) to 78 s (bands at 320 k-points) on 16 vCPUs (Intel Xeon), summing to 4.6 min.", "BoltzTraP2, band interpolation and Boltzmann transport (10 atoms, 10 bands, 200 irreducible k-points): 6 s on 4 vCPUs (Intel Xeon).", "Together these used 74 vCPU-minutes."]}}